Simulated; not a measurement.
{"material": "amorphous SiO₂/largely crystalline HfO₂ with an oxide layer of 50% Nb and 50% Sc", "family": "dipole layers between amorphous silica and largely crystalline hafnia", "design": {"dopant": "Sc", "codopant": "Nb", "share": 50}, "added_cations_1e14_per_cm2": {"Nb": 3.63, "Sc": 3.63}, "method": "Learned potentials made this structure. NEP89 quenched the two films, and PET-MAD relaxed them, and then, with every mass set to 25 u, melted the middle of the stack at 5000 K, held it at 3200 K for 4.5 ps, cooled it to 1400 K in 9 ps and then to 100 K, and relaxed it. r²SCAN at 500 eV (PAW, Γ point, dipole correction) then relaxed it for up to 12 steps, towards 0.12 eV/Å. Atoms tagged 0 stayed where the potentials put them, and those tagged 2 moved as one body. The undoped stacks' and crystalline oxides' values were calculated beforehand in the DFT code, with the same PAW files. A threshold shift is the vacuum step of a blank, which is the same stack with a layer of HfO₂, less this stack's.", "check_against_measurements": "This method missed its check: for six elements, differences between mean shifts were 0.32 V off, where 0.25 was allowed and predicting no change gives 0.44. That supports a large change's direction, and not its size. The other quantities are unchecked. No measured shift was compared for Nb. Measured with Sc alone, in other stacks: −0.05 V for a whole film of its oxide, with fixed charge taken out (Adachi et al., ECS Transactions 11(4), 157, 2007).", "limits": "There is no silicon channel, gate metal or fixed charge, and the layer was put at the interface by hand. The potentials have no explicit long-range electrostatics. PET-MAD's energies favour large dipoles more than r²SCAN's do, so it probably exaggerates differences between layers. The slab's free faces can set its gap. The melt's height is fixed by an assumed volume for each oxide, which the added thickness mostly repeats.", "note": "This is one small glass. Its step scatters from glass to glass by 0.6 to 1.2 V, depending on the layer, so only the mean of many is a prediction. A state's shares are as the DFT code divides it among the atoms, and another division would give other shares.", "zero_of_the_shifts": "The blank only adds HfO₂ to HfO₂, which should shift nothing, yet its vacuum step lies 0.26 ± 0.05 V from that of the stack with no layer, for an unknown cause. So the zero of these shifts is unsure by about that much, and those from the blank were mostly more negative than the measured ones. This layer's mean shift is negative from the blank and positive from the stack with no layer, so the calculation doesn't show which way it moves a threshold.", "threshold_shift_of_all_cells_V": {"mean": -0.1, "standard_error": 0.065, "cells": 128, "mean_from_the_stack_with_no_layer": 0.164}, "r2SCAN": {"vacuum_step_hafnia_less_silica_eV": -1.52, "slab_gap_eV": 3.517, "highest_filled_state_shares": {"Si": 0.0, "O": 0.95, "Hf": 0.04, "Sc": 0.01, "Nb": 0.0}, "lowest_empty_state_shares": {"Si": 0.01, "O": 0.35, "Hf": 0.04, "Sc": 0.04, "Nb": 0.56}, "threshold_shift_V": -0.392, "largest_force_left_eV_per_angstrom": 0.109, "dopants": {"Nb": {"effective_coordination_number": 4.94, "oxygen_bond_angstrom": 1.951, "share_of_its_oxygens_on_Si": 0.25, "share_of_its_oxygens_on_Hf": 0.55}, "Sc": {"effective_coordination_number": 5.14, "oxygen_bond_angstrom": 2.087, "share_of_its_oxygens_on_Si": 0.24, "share_of_its_oxygens_on_Hf": 0.71}}, "Si_O_Si_bridges": 43, "oxygens_on_one_Si": 10, "O_O_bonds": 0}, "structure_from_the_learned_potentials": {"cell_angstrom": [10.5, 10.5, 29.0], "elements": "Si Si O O O O Si Si O Si Si Si O O Si O O O O O Si Si Si O Si Si O O Si Si O Si O O O O O Si Si O O O O O O O O O O O Si O Si O O O Si O O O Si O O O O O O O O Si Si O O O O O O O O Hf Hf O Hf Hf O O Hf O O Hf Hf O O O Hf O O O O O O O Hf O O Hf Hf Hf Hf O O Hf Hf O O O Hf Hf O O O O O O Hf O O Hf Hf O O O O Hf O O Hf O O O Hf O Hf O O Sc O O O Nb Nb O O O Nb O Nb O O O O O Sc Sc O O Sc O", "tags": "010100010111011111010101011000001110111100011011101101011010000110011010122222112222222112211212121211111112222112212221112122121212211111221111111111111111111111111111", "positions_angstrom": [[0.085, 1.847, 6.179], [0.966, 8.084, 9.205], [5.733, 1.923, 8.842], [0.433, 2.082, 11.559], [9.48, 2.924, 5.548], [9.494, 8.159, 6.119], [8.336, 3.964, 6.175], [7.716, 7.166, 14.361], [6.788, 7.422, 5.89], [0.096, 1.035, 12.737], [6.96, 2.031, 9.912], [1.538, 8.781, 12.22], [6.843, 3.628, 5.6], [3.766, 5.877, 11.016], [4.204, 7.446, 11.165], [0.304, 1.856, 14.133], [0.807, 2.283, 19.599], [9.027, 0.636, 12.639], [8.656, 5.58, 6.071], [7.821, 2.868, 17.56], [0.212, 9.227, 6.47], [0.178, 3.628, 11.166], [4.4, 2.756, 8.447], [5.725, 0.408, 16.866], [8.275, 7.118, 6.551], [8.599, 7.192, 9.692], [1.119, 8.793, 10.644], [4.267, 8.167, 5.108], [3.259, 9.254, 5.858], [3.869, 7.798, 8.226], [1.657, 8.867, 5.747], [5.261, 3.991, 5.862], [6.824, 1.871, 13.687], [8.043, 5.915, 10.501], [0.709, 1.417, 16.774], [4.216, 2.88, 5.236], [3.117, 8.285, 12.065], [7.388, 0.766, 12.648], [0.643, 2.498, 15.535], [3.628, 3.458, 9.701], [1.594, 2.156, 5.63], [10.28, 0.24, 5.983], [2.362, 7.375, 8.654], [4.558, 8.014, 9.667], [0.78, 7.888, 13.339], [8.092, 7.309, 8.172], [8.383, 1.571, 9.267], [1.167, 10.325, 12.674], [6.827, 3.834, 15.258], [3.715, 9.208, 7.429], [7.884, 4.607, 11.436], [7.915, 8.466, 10.492], [5.203, 6.975, 5.787], [5.447, 8.337, 16.614], [8.313, 3.641, 7.756], [6.86, 9.729, 12.759], [7.072, 8.374, 11.891], [0.012, 2.103, 7.781], [10.22, 7.069, 9.512], [4.516, 6.73, 7.227], [3.172, 1.799, 5.907], [5.078, 5.465, 5.162], [3.427, 1.845, 7.518], [1.637, 4.354, 11.284], [10.116, 3.708, 9.661], [3.462, 0.288, 5.351], [4.916, 3.97, 7.474], [1.497, 5.865, 18.508], [7.209, 3.548, 10.404], [9.313, 2.744, 8.649], [3.264, 4.323, 11.046], [0.502, 9.185, 8.089], [10.034, 4.29, 18.998], [4.462, 4.265, 22.079], [1.986, 2.51, 23.837], [4.794, 6.014, 23.891], [10.044, 2.507, 23.892], [1.986, 6.012, 23.838], [8.233, 8.452, 15.242], [9.905, 6.286, 18.39], [3.352, 9.511, 22.364], [7.234, 9.513, 23.836], [5.94, 7.76, 23.466], [0.688, 4.257, 23.466], [4.462, 0.762, 22.08], [1.934, 7.762, 21.878], [0.687, 7.758, 23.465], [2.652, 0.272, 15.505], [8.394, 9.603, 20.366], [0.69, 0.758, 23.467], [8.602, 9.51, 22.364], [2.664, 3.726, 17.995], [6.135, 2.924, 19.706], [9.714, 0.759, 22.079], [2.124, 5.288, 16.648], [7.185, 7.758, 21.878], [6.228, 6.76, 14.722], [1.986, 9.51, 23.837], [0.839, 10.446, 18.767], [7.236, 6.013, 23.838], [6.063, 5.512, 19.371], [3.038, 9.529, 20.202], [7.716, 4.242, 19.453], [1.975, 3.459, 15.53], [5.092, 2.978, 17.308], [9.72, 9.316, 18.967], [1.619, 4.163, 19.756], [3.351, 6.014, 22.364], [5.937, 0.761, 23.466], [4.794, 9.511, 23.891], [7.232, 2.51, 23.836], [4.604, 9.604, 18.377], [7.359, 9.59, 16.73], [10.045, 6.008, 23.889], [1.934, 4.261, 21.881], [4.83, 7.832, 19.395], [8.601, 2.508, 22.365], [8.602, 6.009, 22.364], [4.792, 2.514, 23.892], [8.613, 0.435, 18.163], [3.28, 2.765, 20.22], [8.124, 5.455, 17.717], [9.712, 4.257, 22.08], [8.556, 2.367, 20.113], [3.352, 2.513, 22.364], [7.184, 0.76, 21.88], [0.183, 9.04, 16.477], [5.937, 4.262, 23.467], [9.747, 2.192, 18.183], [7.182, 4.262, 21.881], [4.5, 5.001, 14.61], [1.934, 0.763, 21.879], [9.713, 7.76, 22.077], [6.778, 7.476, 19.675], [4.219, 5.66, 17.292], [2.786, 8.634, 17.704], [6.992, 0.892, 19.756], [3.213, 5.652, 20.223], [4.463, 7.763, 22.077], [10.044, 9.508, 23.891], [2.354, 0.922, 19.796], [8.466, 6.12, 20.191], [4.632, 4.055, 18.963], [5.08, 0.565, 19.654], [8.86, 6.086, 14.728], [8.455, 4.604, 16.023], [6.644, 9.384, 18.703], [6.718, 1.135, 11.206], [9.987, 3.358, 16.265], [6.554, 2.031, 15.973], [5.396, 3.736, 13.672], [6.796, 4.661, 12.651], [9.389, 4.215, 12.018], [7.917, 0.763, 15.737], [1.747, 10.033, 16.874], [5.644, 7.615, 11.864], [4.658, 6.759, 15.853], [3.154, 0.737, 17.942], [8.011, 7.441, 12.814], [2.839, 6.869, 15.47], [4.096, 3.592, 12.257], [0.246, 6.118, 16.429], [10.355, 7.616, 15.041], [3.478, 2.138, 16.439], [0.359, 7.778, 19.461], [8.518, 7.964, 18.048], [2.532, 7.544, 19.623], [4.788, 2.271, 14.906]]}, "structure_after_r2SCAN": {"cell_angstrom": [10.5, 10.5, 29.0], "elements": "Si Si O O O O Si Si O Si Si Si O O Si O O O O O Si Si Si O Si Si O O Si Si O Si O O O O O Si Si O O O O O O O O O O O Si O Si O O O Si O O O Si O O O O O O O O Si Si O O O O O O O O Hf Hf O Hf Hf O O Hf O O Hf Hf O O O Hf O O O O O O O Hf O O Hf Hf Hf Hf O O Hf Hf O O O Hf Hf O O O O O O Hf O O Hf Hf O O O O Hf O O Hf O O O Hf O Hf O O Sc O O O Nb Nb O O O Nb O Nb O O O O O Sc Sc O O Sc O", "tags": "010100010111011111010101011000001110111100011011101101011010000110011010122222112222222112211212121211111112222112212221112122121212211111221111111111111111111111111111", "positions_angstrom": [[0.085, 1.847, 6.179], [0.973, 8.067, 9.181], [5.733, 1.923, 8.842], [0.628, 2.017, 11.454], [9.48, 2.924, 5.548], [9.494, 8.159, 6.119], [8.336, 3.964, 6.175], [8.151, 6.901, 14.311], [6.788, 7.422, 5.89], [0.308, 0.952, 12.619], [6.991, 1.921, 9.878], [1.708, 8.724, 12.149], [6.843, 3.628, 5.6], [3.888, 5.828, 11.044], [4.35, 7.391, 11.135], [0.548, 1.742, 14.031], [1.446, 1.958, 19.469], [9.255, 0.529, 12.452], [8.656, 5.58, 6.071], [8.383, 2.548, 17.471], [0.212, 9.227, 6.47], [0.314, 3.568, 11.132], [4.4, 2.756, 8.447], [6.294, 0.181, 16.785], [8.275, 7.118, 6.551], [8.655, 7.102, 9.66], [1.156, 8.74, 10.626], [4.267, 8.167, 5.108], [3.259, 9.254, 5.858], [3.869, 7.798, 8.226], [1.657, 8.867, 5.747], [5.261, 3.991, 5.862], [7.146, 1.783, 13.52], [8.136, 5.782, 10.434], [1.344, 1.117, 16.6], [4.216, 2.88, 5.236], [3.277, 8.282, 11.968], [7.619, 0.625, 12.51], [1.138, 2.237, 15.412], [3.678, 3.433, 9.732], [1.594, 2.156, 5.63], [10.28, 0.24, 5.983], [2.362, 7.375, 8.654], [4.645, 7.947, 9.63], [1.023, 7.788, 13.271], [8.092, 7.309, 8.172], [8.406, 1.521, 9.186], [1.392, 10.262, 12.613], [7.285, 3.615, 15.197], [3.715, 9.208, 7.429], [8.023, 4.498, 11.41], [8.031, 8.362, 10.507], [5.203, 6.975, 5.787], [6.011, 8.162, 16.524], [8.313, 3.641, 7.756], [7.126, 9.598, 12.799], [7.237, 8.238, 11.922], [0.012, 2.103, 7.781], [10.268, 7.006, 9.456], [4.516, 6.73, 7.227], [3.172, 1.799, 5.907], [5.078, 5.465, 5.162], [3.427, 1.845, 7.518], [1.756, 4.317, 11.326], [10.166, 3.679, 9.656], [3.462, 0.288, 5.351], [4.916, 3.97, 7.474], [2.105, 5.534, 18.37], [7.293, 3.4, 10.462], [9.313, 2.744, 8.649], [3.391, 4.278, 11.1], [0.502, 9.185, 8.089], [10.658, 3.951, 18.897], [5.145, 3.915, 21.932], [2.669, 2.16, 23.69], [5.478, 5.665, 23.744], [10.727, 2.158, 23.745], [2.669, 5.662, 23.691], [8.729, 8.188, 15.156], [10.522, 5.937, 18.285], [4.035, 9.162, 22.217], [7.918, 9.164, 23.689], [6.623, 7.411, 23.319], [1.371, 3.907, 23.32], [5.145, 0.413, 21.933], [2.617, 7.413, 21.732], [1.37, 7.408, 23.319], [3.222, -0.129, 15.36], [9.082, 9.246, 20.202], [1.373, 0.408, 23.32], [9.286, 9.161, 22.217], [3.249, 3.416, 17.832], [6.75, 2.613, 19.6], [10.397, 0.409, 21.932], [2.696, 4.99, 16.47], [7.868, 7.408, 21.732], [6.724, 6.404, 14.808], [2.669, 9.16, 23.69], [1.46, 10.147, 18.641], [7.919, 5.664, 23.692], [6.722, 5.197, 19.26], [3.688, 9.186, 20.05], [8.337, 3.902, 19.32], [2.474, 3.175, 15.352], [5.63, 2.705, 17.221], [10.358, 8.972, 18.74], [2.236, 3.832, 19.615], [4.034, 5.664, 22.218], [6.62, 0.411, 23.32], [5.477, 9.161, 23.744], [7.915, 2.16, 23.689], [5.236, 9.292, 18.299], [7.916, 9.433, 16.582], [10.728, 5.659, 23.742], [2.618, 3.911, 21.734], [5.542, 7.53, 19.284], [9.284, 2.158, 22.218], [9.285, 5.659, 22.217], [5.475, 2.165, 23.745], [9.25, 0.114, 17.95], [3.91, 2.436, 20.068], [8.75, 5.108, 17.592], [10.395, 3.907, 21.933], [9.201, 2.013, 19.972], [4.035, 2.164, 22.217], [7.867, 0.41, 21.733], [0.715, 8.731, 16.484], [6.62, 3.912, 23.321], [10.368, 1.876, 18.068], [7.865, 3.913, 21.734], [4.844, 4.717, 14.746], [2.618, 0.414, 21.732], [10.396, 7.41, 21.93], [7.492, 7.181, 19.523], [4.749, 5.478, 17.285], [3.419, 8.282, 17.581], [7.619, 0.573, 19.615], [3.865, 5.303, 20.065], [5.146, 7.413, 21.931], [10.727, 9.159, 23.744], [2.976, 0.59, 19.665], [9.141, 5.783, 20.058], [5.25, 3.78, 18.894], [5.706, 0.265, 19.553], [9.334, 5.843, 14.592], [8.993, 4.308, 15.879], [7.295, 9.138, 18.569], [6.829, 0.903, 11.102], [10.544, 3.074, 16.257], [7.031, 1.829, 15.858], [5.666, 3.541, 13.644], [6.973, 4.578, 12.655], [9.523, 4.115, 12.007], [8.393, 0.573, 15.516], [2.365, 9.684, 16.76], [5.778, 7.547, 11.869], [5.14, 6.591, 15.868], [3.755, 0.388, 17.805], [8.185, 7.238, 12.761], [3.33, 6.648, 15.382], [4.276, 3.549, 12.286], [0.798, 5.781, 16.291], [10.8, 7.344, 15.011], [3.964, 1.883, 16.398], [1.004, 7.468, 19.312], [9.101, 7.576, 17.967], [3.144, 7.204, 19.473], [5.209, 2.015, 14.842]]}, "run_times": ["melt and quench of 2 cells with the learned potential PET-MAD, 64 runs (168 atoms): 2,104 to 5,550 s each on 4 vCPUs (AMD EPYC, Intel Xeon).", "r²SCAN relaxation, 128 runs (168 atoms): 101 to 1,248 s each on 16 vCPUs (AMD EPYC, Intel Xeon).", "HSE06 single point, 4 runs (168 atoms): 422 to 907 s each on 16 vCPUs (AMD EPYC, Intel Xeon)."]}